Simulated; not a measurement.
{"formula": "Rh2(SO4)3", "space_group": "R-3", "property": "pair of antisites", "of": {"defect": "O and S on each other's sites", "ends_as": "another defect, in which an exchanged atom lies far from the site that it was given", "charge": 0}, "method": {"name": "r²SCAN supercell, relaxed in a fixed cell", "program": "dft", "known_error": "It wasn't checked against measurement; in our tests larger cells changed it by up to 0.52 eV, and may change it by more where the two atoms aren't neighbours or leave their sites."}, "notes": ["Two nearby atoms of unlike elements, from among O and S, were exchanged in a supercell of 136 atoms that repeats every 11.9 Å, and all atoms were relaxed in the fixed cell.", "Only the neutral defect was calculated, though in a crystal with a gap a charged one may cost less.", "An element's sites are numbered in the order in which the structure lists them.", "The remaining notes are on the crystal's structure and ground state.", "In our tests on compounds of Rh, Ir, Pd, Pt or Au with oxygen or a halogen, the gap in r²SCAN was typically 30 to 50% narrower than HSE06's, which may itself be too wide."], "caution": "Some of these results are doubtful; see the notes after them.", "structure": {"cell": {"a": 8.128, "c": 22.187}, "sites": [["Rh", "6c", 0, 0, 0.1432], ["Rh", "6c", 0, 0, 0.346], ["S", "18f", 0.0021, 0.2933, 0.7495], ["O", "18f", 0.0021, 0.7873, 0.1909], ["O", "18f", 0.0529, 0.2163, 0.0869], ["O", "18f", 0.0976, 0.2357, 0.3999], ["O", "18f", 0.0963, 0.5279, 0.3701]], "relaxed_in": "r²SCAN", "starting_structure": "a calculated one from the Materials Cloud three-dimensional crystals database, as copied in the data set Massive Atomic Diversity"}, "values": {"energy_to_exchange_two_nearby_atoms_eV": 7.18}, "ground_state": {"method": "r²SCAN", "program": "dft", "energy_above_hull_meV_per_atom": 0, "magnetic_order": "none"}, "notes_on_the_results": {"notes": ["Those differ slightly, which adds to the error of any difference between the runs, and can by itself fail a check.", "The cheapest pair that stays exchanged is O1–S (1.47 Å), whose exchange takes 7.18 eV.", "The exchanged O ends 1.1 Å from the site that it was given, so the energy is that of what the swap turns into, and not of a plain pair of antisites. The distances that shorten by 0.4 Å or more, to under 3.6 Å, are 1 O–S from 2.37 to 1.46 Å, 1 O–Rh from 4.09 to 3.11 Å, 1 O–Rh from 3.99 to 3.43 Å, 1 O–S from 4.11 to 3.35 Å, 1 O–S from 3.96 to 3.44 Å, 1 O–O from 3.53 to 2.69 Å and 10 more, which may include new bonds. In all, 3 O move by 0.6 to 1.1 Å.", "The crystal's gap in r²SCAN is 1.98 eV, and the swap leaves 2.0 electrons in it, about 0.3 eV above the valence band, and 2.0 empty states in it, about 1.5 eV above the valence band.", "A learned potential (PET-OMat) gave DFT its first guesses, and found no other low minimum by pushing the atoms around this pair, leaving aside any in which it goes back. Also relaxed: O4–S (1.49 Å), 0.03 eV higher; O3–S (1.47 Å) from a pushed guess, 0.04 eV higher; O2–S (3.53 Å), 2.93 eV higher. O2–S (1.48 Å) doesn't count, since on relaxing one of the two atoms goes back to its own site. But the exchange of O2–S (1.48 Å) then leaves another defect, with an atom of O 1.0 Å from the nearest O site. That takes only about 4.8 eV, on the relaxation's k-points and with no further check, so the crystal may disorder more easily than its swap suggests. O2–S (3.53 Å), which is much dearer, fails a check, so its own energy is unsure. Of the 68 atoms over 5.0 Å away, it moves 1 by more than the 0.5 Å that is allowed. The largest such move is O's 0.57 Å, so the supercell may be too small for it, or the crystal unstable. A further pair was relaxed only with that potential, which puts O2–S (4.02 Å) higher, though it can misrank them. The relaxation kept any symmetry that the pair has, which may be all that stops its atoms from going back."]}, "run_times": {"this_property": ["The learned potential PET-OMat, relaxations of a supercell with an antisite pair, 2 runs (136 atoms): 5.9 min (2 defect positions) and 6.5 min (4 defect positions) on 16 vCPUs (AMD EPYC).", "r²SCAN relaxation in a fixed cell, 13 runs (136 atoms, 4 k-points): from 52 s (7 steps) to 5.9 min (spin-polarised, 23 steps) on 16 vCPUs (Intel Xeon), summing to 33 min.", "r²SCAN single point, 17 runs: from 10 s (34 atoms, 108 k-points) to 7.9 min (136 atoms, 3×3×3 k-mesh, spin-polarised) on 16 vCPUs (Intel Xeon), summing to 36 min.", "r²SCAN single point (34 atoms, 16 k-points): 9 s on 4 vCPUs (Intel Xeon).", "r²SCAN single point, 2 runs (136 atoms, 4 k-points, spin-polarised): 4.6 to 7.4 min each on 16 vCPUs (Intel Xeon).", "Together these used 25 vCPU-hours.", "Its runs, timed or not, include those on the perfect crystal."]}}